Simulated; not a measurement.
{"formula": "La5As2O10Cl", "space_group": "C2/m", "property": "electric field gradients and quadrupole couplings", "method": {"name": "r²SCAN", "program": "dft", "known_error": "In our tests on 74 crystals, 83 quadrupole couplings of various elements lay typically 10% from the measured ones, and within 25% four times in five, though small ones can be far off."}, "notes": ["The gradients are for atoms at rest. Vzz is the tensor's principal value of largest size. A coupling is the size of eQVzz/h, for the isotope's tabulated quadrupole moment Q (Stone, IAEA, INDC(NDS)-0833, 2021). A site's number counts its element's sites in the structure's order.", "The remaining notes are on the crystal's structure and ground state.", "The gap in r²SCAN is typically 20 to 30% too narrow, by our tests."], "caution": "Some of these results are doubtful; see the notes after them.", "structure": {"cell": {"a": 12.773, "b": 5.76, "c": 9.264, "beta": 117.41}, "sites": [["La", "2a", 0, 0, 0], ["La", "4i", 0.2489, 0, 0.8649], ["La", "4i", 0.5014, 0, 0.2938], ["As", "4i", 0.2167, 0, 0.3879], ["O", "4i", 0.3541, 0, 0.3856], ["O", "8j", 0.1204, 0.2546, 0.917], ["O", "8j", 0.1423, 0.2319, 0.2487], ["Cl", "2c", 0, 0, 0.5]], "relaxed_in": "r²SCAN", "starting_structure": "a guess, made by putting other elements into another crystal's structure, and relaxing or resizing it with learned potentials"}, "values": {"sites": {"La1": {"Vzz_1e21_V_per_m2": -7.12, "asymmetry": 0.36, "isotope": "139La", "quadrupole_coupling_size_MHz": 35.5, "highest_NQR_line_MHz": 7.5}, "La2": {"Vzz_1e21_V_per_m2": 14.1, "asymmetry": 0.34, "isotope": "139La", "quadrupole_coupling_size_MHz": 70.1, "highest_NQR_line_MHz": 14.8}, "La3": {"Vzz_1e21_V_per_m2": -12.6, "asymmetry": 0.71, "isotope": "139La", "quadrupole_coupling_size_MHz": 62.6, "highest_NQR_line_MHz": 12.7}, "As": {"Vzz_1e21_V_per_m2": -25.7, "asymmetry": 0.16, "isotope": "75As", "quadrupole_coupling_size_MHz": 193, "highest_NQR_line_MHz": 96.9}, "O1": {"Vzz_1e21_V_per_m2": 8.45, "asymmetry": 0.01, "isotope": "17O", "quadrupole_coupling_size_MHz": 5.23, "highest_NQR_line_MHz": 1.57}, "O2": {"Vzz_1e21_V_per_m2": -0.7, "asymmetry": 0.94, "isotope": "17O", "quadrupole_coupling_size_MHz": 0.436, "highest_NQR_line_MHz": 0.116}, "O3": {"Vzz_1e21_V_per_m2": 9.02, "asymmetry": 0.1, "isotope": "17O", "quadrupole_coupling_size_MHz": 5.59, "highest_NQR_line_MHz": 1.67}, "Cl": {"Vzz_1e21_V_per_m2": -3.45, "asymmetry": 0.98, "isotope": "35Cl", "quadrupole_coupling_size_MHz": 6.81, "highest_NQR_line_MHz": 3.91}}}, "ground_state": {"method": "r²SCAN", "program": "dft", "energy_above_hull_meV_per_atom": 0, "magnetic_order": "none"}, "notes_on_the_results": {"notes": ["By Löwdin's projections, Cl's p orbital along the axis of Vzz holds 1.88 electrons, and the two across it 1.83 each on average. These counts move charge from anions to cations, so they compare only between sites with like neighbours, and to about 0.03 electron. In our tests an imbalance of under 0.2 electron followed the gradient poorly.", "Where the asymmetry is near 1, Vzz's sign and axis say little."]}, "run_times": {"this_property": ["r²SCAN single point with electric field gradients (18 atoms, 162 k-points): 12 s on 16 vCPUs (Intel Xeon).", "r²SCAN single point (18 atoms, 162 k-points): 18 s on 16 vCPUs (Intel Xeon).", "Together these used 8.0 vCPU-minutes."]}}